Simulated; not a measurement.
{"film": "amorphous Si₂N₂O", "guest": "W", "charge": "+1", "method": "Plane-wave PAW DFT in our DFT code, at Γ, in fixed periodic cells with one added atom of the guest. Many starts were proposed by a learned potential, and r²SCAN found every structure here, with a cutoff of 330 eV, coarse grids and a held total spin. Energies are single points at those structures, with a free spin and the program's search for lower electronic states, in r²SCAN, r²SCAN+rVV10 and PBEsol at 570 eV, and in HSE06 and DD-PBE0 at 510 eV. (The cutoffs are smooth, and the program's warnings quote their upper ends, 10% higher.) Another method may prefer another site, spin or path than r²SCAN's. DD-PBE0 is PBE0 with 1/ε∞ of exact exchange, here 0.3. A full shell with a wide gap was tested for a magnetic state only in r²SCAN. There is no spin–orbit coupling, and no thermal or zero-point term. A cell's highest filled and lowest empty Kohn–Sham levels are given where they lie at the guest, shifted for its images, which can put them outside the gap.", "cells": "The film is modelled by 6 periodic cells, with no surface, which were chosen from 32 for a low energy, a wide gap and few dangling bonds. First the learned potential PET-MAD-S 1.6 quenched 1 from the melt at a median rate of about 60 K/ps, with springs to keep hot anions from pairing; learned NEP potentials quenched 5 from the melt at a median rate of about 4 K/ps and a chosen density, with springs against gas molecules, and the learned PET-MAD-S 1.6 annealed those. r²SCAN, in an earlier build of our DFT code, then aged each by keeping whichever of over 100 local disturbances lowered it, and r²SCAN+rVV10 relaxed it to zero stress. This record uses 3 of them.", "check_against_measurements": "This film and charge haven't been checked. In the method's main check, which it missed, singly charged ions' barriers in SiO₂ and As₂Se₃ were about a quarter too low. Six looser comparisons were from 56% too low to 31% too high, and four disputed or doubtful measurements were missed by factors of 2 to 9.", "known_errors": "Cells' barriers scatter by a median 21% of their mean. A missed chain leaves a barrier too high, and a missed site too low. Searched twice as hard from another seed, 11 barriers under 2.8 eV moved by a mean of 7% (37% at worst). Higher ones are usually too high: 11 moved by a mean of 12% (39% at worst), mostly downwards. The RPA, at r²SCAN's structures, differed from 113 full shells' barriers by a mean of 4%, and VASP's r²SCAN from 14 barriers by 1%. In cells four times as large, 9 barriers at charge +1 moved by a mean of 1.4%, and 3 other saddles weren't found again. Real films have rarer and deeper traps, and other defects, than a few small cells do.", "film_alone": {"atoms_in_a_cell": {"N": 44, "O": 22, "Si": 44}, "density_g_per_cm3": 2.84, "r²SCAN_permittivity_at_Γ_as_a_median_of_three_cells": {"static": 6.3, "optical": 3.3}, "gap_at_Γ_eV": {"r²SCAN": 3.74, "r²SCAN+rVV10": 3.68, "PBEsol": 3.19, "HSE06": 4.68, "DD-PBE0": 5.89}, "flaws_summed_over_these_cells": {"O with 3 bonds": 1, "Si with 5 bonds": 1, "N with 4 bonds": 1, "N with 2 bonds": 1}}, "definitions": "A cell's barrier is the highest top on the lowest chain of hops found that takes the guest from its lowest site to a site at least 10 Å away, and counts from the lowest site. The search, in r²SCAN, pulled the guest from the low sites in many directions, ran elastic bands between some of them, converged the saddles that mattered, and relaxed to both sides of each. The other methods were run only at the first site and r²SCAN's one or two highest tops, so they can miss their own highest. It's that atom's own barrier, with no field and no other defect. The charge is the whole cell's, and the barrier has no correction for its images. The film's strain energy is that of its atoms as they stand, with the guest taken away, over the untouched film. Its lasting change compares the last site with the first, each emptied and relaxed. Two of the film's atoms count as bonded up to 0.33 Å over their covalent radii's sum, unless both are Si, Ge, B or P and they share two or more N, O or C neighbours. A bond is listed as broken or made only if their distance also changes by over 0.5 Å, and a metal's contacts with metals, Si or Ge aren't listed.", "this_charge's_mean_energy_over_the_stablest_at_mid-gap_eV": {"r²SCAN": 0.3, "HSE06": 0.14}, "mean_barrier_eV": {"r²SCAN": 4.18, "r²SCAN+rVV10": 4.18, "PBEsol": 3.78, "HSE06": 4.09, "DD-PBE0": 4.12}, "methods_spread_percent_of_r²SCAN's": 10, "methods_agree_on_the_cells'_order": true, "rates": {"about": "log₁₀ of the rate a second of such a move, from each method's mean barrier, with an assumed prefactor of 10¹³ a second, no field, and the film and the charge unchanged. An error of 0.2 eV is 1.5 powers of ten at 400 °C.", "100 °C": {"r²SCAN": -43.5, "r²SCAN+rVV10": -43.5, "PBEsol": -38.1, "HSE06": -42.2, "DD-PBE0": -42.6, "r²SCAN's_slowest_and_fastest_cells": [-56.9, -26.6]}, "400 °C": {"r²SCAN": -18.3, "r²SCAN+rVV10": -18.3, "PBEsol": -15.3, "HSE06": -17.6, "DD-PBE0": -17.8, "r²SCAN's_slowest_and_fastest_cells": [-25.7, -9.0]}}, "by_cell": {"cell 1": {"search": "10 paths that a learned potential proposed, 659 pulls (97 of them drawing together atoms of the film that had lost a bond) and 26 bands met 230 sites and 53 converged saddles, in 21,626 force calls, of which the last 7,404 gained little or nothing.", "barrier_eV": {"r²SCAN": 2.93, "r²SCAN+rVV10": 2.95, "PBEsol": 2.44, "HSE06": 2.85, "DD-PBE0": 2.89}, "r²SCAN": {"lowest_site": {"film's_bonds_changed": {"broken": {"Si–O": 1}}, "neighbours_Å": "O 1.96, O 2.22, N 2.33, Si 2.37, N 2.40", "guest's_Bader_charge_e": 1.22, "cell's_moment_μB": 3.0, "guest's_Hirshfeld_moment_μB": 2.36, "highest_filled_level": {"over_the_film's_valence_edge_eV": 0.8, "share_on_the_guest": 0.64}, "lowest_empty_level": {"over_the_film's_valence_edge_eV": 2.96, "share_on_the_guest": 0.54}, "film's_strain_energy_eV": 3.74, "atoms_within_3.6_Å_of_the_guest_xyz": "O 1.31 0.46 1.37; O 0.99 1.78 -0.88; N -1.92 -0.87 0.99; Si -1.99 0.90 0.93; N -1.54 -0.74 -1.69; Si -2.26 -1.77 -0.51; Si -2.11 0.84 -1.98; Si 0.92 1.54 2.50; N -2.73 1.45 -0.55; N -1.02 -3.00 -0.40; Si 1.85 2.68 0.28; Si 0.06 2.69 -1.95; O 1.70 -2.58 -1.26; N -0.92 1.66 -2.89; O -0.46 1.11 3.25"}, "highest_top": {"distance_from_the_lowest_site_Å": 6.4, "film's_bonds_changed_since_then": {"broken": {"Si–N": 1}, "made": {"Si–O": 1}}, "neighbours_Å": "N 2.08, N 2.17, N 2.24, N 2.27, Si 2.34, Si 2.49, N 2.79", "guest's_Bader_charge_e": 1.09, "cell's_moment_μB": 3.0, "guest's_Hirshfeld_moment_μB": 1.94, "highest_filled_level": {"over_the_film's_valence_edge_eV": 0.88, "share_on_the_guest": 0.5}, "lowest_empty_level": {"over_the_film's_valence_edge_eV": 2.02, "share_on_the_guest": 0.45}, "film's_strain_energy_eV": 3.91, "atoms_within_3.6_Å_of_the_guest_xyz": "N -1.24 1.04 -1.30; N 0.64 -1.56 1.37; N 1.83 -0.91 -0.92; N 1.26 1.87 -0.29; Si -1.89 -1.38 0.20; Si -0.31 -0.37 2.45; Si 0.14 1.93 -1.75; Si 2.20 -1.41 0.73; O -1.83 -0.79 1.84; Si 2.30 0.80 -1.24; N 0.20 1.42 2.39; Si 1.31 2.38 1.40; O 1.35 1.12 -2.57; O 2.91 -0.06 1.26; Si -2.84 0.46 -1.68; Si -0.13 -3.16 1.17; N -1.49 -3.06 0.05; N -3.14 -1.13 -0.93; N 0.01 -2.62 -2.29; Si 1.70 -2.30 -2.05"}, "hops": [{"top_eV": 2.41, "neighbours_at_the_top_Å": "O 1.93, O 1.97, N 2.05, N 2.31", "next_site_eV": 1.19, "neighbours_there_Å": "O 1.93, O 2.03, N 2.10, N 2.11, Si 2.52", "guest_moves_Å": 2.1, "film's_largest_move_Å": 1.4, "lesser_sites_passed": 3}, {"top_eV": 2.64, "neighbours_at_the_top_Å": "O 1.91, N 2.10, O 2.19, Si 2.46", "next_site_eV": 1.09, "neighbours_there_Å": "O 2.08, N 2.15, O 2.16, Si 2.51", "guest_moves_Å": 0.9, "film's_largest_move_Å": 1.8, "lesser_sites_passed": 4}, {"top_eV": 2.72, "neighbours_at_the_top_Å": "O 2.00, O 2.07, N 2.31, Si 2.57, Si 2.65", "next_site_eV": 1.62, "neighbours_there_Å": "N 2.05, O 2.23, N 2.24, N 2.24, Si 2.36, Si 2.56", "guest_moves_Å": 6.6, "film's_largest_move_Å": 0.7, "lesser_sites_passed": 9}, {"top_eV": 2.93, "top_is": "the highest point of a pull or a band, as no saddle converged", "neighbours_at_the_top_Å": "N 2.08, N 2.17, N 2.24, N 2.27, Si 2.34, Si 2.49, N 2.79", "next_site_eV": 1.71, "neighbours_there_Å": "N 2.04, N 2.18, N 2.21, O 2.27, Si 2.38, O 2.48", "guest_moves_Å": 2.8, "film's_largest_move_Å": 0.3, "lesser_sites_passed": 2}, {"top_eV": 2.62, "top_is": "the highest point of a pull or a band, as no saddle converged", "neighbours_at_the_top_Å": "O 2.09, O 2.12, N 2.21, N 2.30, Si 2.50, N 2.79, N 2.81", "next_site_eV": 1.47, "neighbours_there_Å": "N 2.06, O 2.26, O 2.27, O 2.30, Si 2.47, N 2.66", "guest_moves_Å": 3.0, "film's_largest_move_Å": 0.6, "lesser_sites_passed": 3}, {"top_eV": 2.54, "neighbours_at_the_top_Å": "O 2.28, N 2.32, O 2.44, O 2.51", "next_site_eV": 1.69, "neighbours_there_Å": "O 1.98, O 2.11, O 2.88", "guest_moves_Å": 3.9, "film's_largest_move_Å": 0.6, "lesser_sites_passed": 3}], "film's_bonds_changed_at_the_end": {"made": {"Si–O": 1}}, "lasting_change_in_the_film_eV": -1.31}}, "cell 2": {"search": "10 paths that a learned potential proposed, 430 pulls (91 of them drawing together atoms of the film that had lost a bond) and 19 bands met 157 sites and 44 converged saddles, in 16,013 force calls, of which the last 7,453 gained little or nothing.", "barrier_eV": {"r²SCAN": 4.45, "r²SCAN+rVV10": 4.46, "PBEsol": 3.78, "HSE06": 4.26, "DD-PBE0": 4.3}, "r²SCAN": {"lowest_site": {"film's_bonds_changed": {"broken": {"Si–N": 1, "Si–O": 2}, "made": {"Si–Si": 1}}, "neighbours_Å": "O 1.93, O 1.95, N 2.05, N 2.70", "cell's_moment_μB": 3.0, "guest's_Hirshfeld_moment_μB": 2.45, "highest_filled_level": {"over_the_film's_valence_edge_eV": 1.42, "share_on_the_guest": 0.61}, "lowest_empty_level": {"over_the_film's_valence_edge_eV": 2.31, "share_on_the_guest": 0.64}, "film's_strain_energy_eV": 6.57, "atoms_within_3.6_Å_of_the_guest_xyz": "O -0.03 -1.05 1.61; O 0.04 0.19 -1.94; N 2.00 -0.45 -0.18; N -2.55 0.54 -0.72; Si 0.67 -0.90 -2.95; N -1.03 2.99 0.05; Si 2.76 0.22 -1.55; O 0.74 -2.34 -2.15; Si -2.54 2.24 -0.40; Si 3.09 -1.13 0.97; Si -3.39 -0.35 0.58; Si -0.34 -2.39 2.50; N 2.52 2.00 -1.47; N -2.74 -0.89 2.07"}, "highest_top": {"distance_from_the_lowest_site_Å": 9.5, "film's_bonds_changed_since_then": {"broken": {"Si–Si": 1}, "made": {"Si–N": 1, "Si–O": 2}}, "neighbours_Å": "N 2.15, N 2.20, O 2.28, O 2.33, O 2.38, Si 2.39", "guest's_Bader_charge_e": 0.93, "cell's_moment_μB": 3.0, "guest's_Hirshfeld_moment_μB": 2.27, "highest_filled_level": {"over_the_film's_valence_edge_eV": 1.22, "share_on_the_guest": 0.61}, "lowest_empty_level": {"over_the_film's_valence_edge_eV": 2.39, "share_on_the_guest": 0.55}, "film's_strain_energy_eV": 1.88, "atoms_within_3.6_Å_of_the_guest_xyz": "N 1.05 1.26 -1.38; N -1.97 0.95 -0.31; O 1.52 -1.21 -1.20; O -0.99 0.19 2.10; O -1.59 -1.56 -0.82; Si -0.57 2.03 -1.12; Si -1.74 1.50 1.35; Si 1.60 -0.05 -2.44; Si -2.90 -0.48 -0.73; Si 2.21 2.07 -0.20; N 1.38 2.60 1.28; N 0.21 -3.26 0.17; Si 1.40 -2.88 -1.04; Si -1.32 -3.17 -0.47; O -1.81 -2.26 2.00; Si -1.66 -0.97 3.03"}, "hops": [{"top_eV": 3.89, "top_is": "the highest point of a pull or a band, as no saddle converged", "neighbours_at_the_top_Å": "O 2.00, N 2.21, O 2.48, N 2.77, O 2.81, N 2.90", "next_site_eV": 1.91, "neighbours_there_Å": "N 1.98, O 2.00, N 2.38, Si 2.48, O 2.79", "guest_moves_Å": 2.0, "film's_largest_move_Å": 1.1, "lesser_sites_passed": 1}, {"top_eV": 3.15, "top_is": "the highest point of a pull or a band, as no saddle converged", "neighbours_at_the_top_Å": "O 2.07, N 2.31, O 2.34, N 2.54, Si 3.12", "next_site_eV": 2.58, "neighbours_there_Å": "N 2.06, O 2.29, N 2.33, Si 2.34, N 2.39, O 2.57", "guest_moves_Å": 1.9, "film's_largest_move_Å": 0.9}, {"top_eV": 3.54, "neighbours_at_the_top_Å": "O 2.15, N 2.26, Si 2.51, N 2.62, N 2.66, Si 2.84", "next_site_eV": 1.62, "neighbours_there_Å": "N 2.10, O 2.17, O 2.30, N 2.35, Si 2.42", "guest_moves_Å": 4.4, "film's_largest_move_Å": 0.5, "lesser_sites_passed": 4}, {"top_eV": 3.68, "neighbours_at_the_top_Å": "N 1.91, O 2.06, Si 2.31, N 2.61", "next_site_eV": 3.01, "neighbours_there_Å": "N 2.06, O 2.08, Si 2.25, N 2.26, N 2.39", "guest_moves_Å": 2.1, "film's_largest_move_Å": 0.4}, {"top_eV": 3.72, "neighbours_at_the_top_Å": "O 2.05, N 2.13, Si 2.24, N 2.24, N 2.39", "next_site_eV": 3.11, "neighbours_there_Å": "N 2.01, O 2.19, Si 2.39, N 2.52, N 2.71", "guest_moves_Å": 1.0, "film's_largest_move_Å": 1.1, "lesser_sites_passed": 1}, {"top_eV": 4.45, "neighbours_at_the_top_Å": "N 2.15, N 2.20, O 2.28, O 2.33, O 2.38, Si 2.39", "next_site_eV": 3.85, "neighbours_there_Å": "N 2.10, O 2.14, N 2.19, O 2.24, Si 2.32", "guest_moves_Å": 2.6, "film's_largest_move_Å": 0.5, "lesser_sites_passed": 1}], "film's_bonds_changed_at_the_end": {"broken": {"Si–N": 1, "Si–Si": 1}, "made": {"Si–N": 1, "Si–O": 2}}, "lasting_change_in_the_film_eV": 0.0}}, "cell 3": {"search": "24 paths that a learned potential proposed, 1216 pulls (477 of them drawing together atoms of the film that had lost a bond) and 30 bands met 504 sites and 137 converged saddles, in 46,030 force calls, of which the last 7,651 gained little or nothing. It had gone on from a lower site that was found after it first ended.", "barrier_eV": {"r²SCAN": 5.17, "r²SCAN+rVV10": 5.14, "PBEsol": 5.13, "HSE06": 5.15, "DD-PBE0": 5.17}, "r²SCAN": {"lowest_site": {"film's_bonds_changed": {"broken": {"Si–N": 4, "Si–O": 2}, "made": {"Si–N": 2, "Si–O": 2, "Si–Si": 1}}, "neighbours_Å": "N 1.89, N 1.93, N 1.94, N 2.60, Si 2.64", "cell's_moment_μB": 1.0, "guest's_Hirshfeld_moment_μB": 0.79, "highest_filled_level": {"over_the_film's_valence_edge_eV": -0.26, "share_on_the_guest": 0.55}, "lowest_empty_level": {"over_the_film's_valence_edge_eV": 1.15, "share_on_the_guest": 0.56}, "film's_strain_energy_eV": 6.96, "atoms_within_3.6_Å_of_the_guest_xyz": "N 0.73 -1.74 0.05; N -1.68 0.59 -0.73; N 0.53 1.54 1.05; N 2.59 0.16 0.19; Si 0.20 -0.43 -2.60; Si -1.30 1.27 -2.27; Si 2.37 -1.58 0.64; Si 2.19 1.36 1.48; N -0.88 -1.90 -2.18; Si 0.10 -2.82 -1.15; Si -2.84 1.16 0.34; O -0.34 2.56 -1.96; Si -0.45 2.78 1.69; N 1.78 0.30 -2.75; Si 2.83 0.88 -1.53; N -2.10 2.53 1.22; N -3.21 -0.09 1.47"}, "highest_top": {"distance_from_the_lowest_site_Å": 3.2, "film's_bonds_changed_since_then": {"broken": {"Si–N": 2, "Si–O": 2, "Si–Si": 1}, "made": {"Si–N": 4, "Si–O": 2}}, "neighbours_Å": "N 2.21, O 2.24, Si 2.30, N 2.34, N 2.47, Si 2.52, N 2.55, N 2.65", "guest's_Bader_charge_e": 0.73, "cell's_moment_μB": 1.0, "guest's_Hirshfeld_moment_μB": 0.82, "highest_filled_level": {"over_the_film's_valence_edge_eV": 0.83, "share_on_the_guest": 0.67}, "lowest_empty_level": {"over_the_film's_valence_edge_eV": 2.05, "share_on_the_guest": 0.57}, "film's_strain_energy_eV": 1.26, "atoms_within_3.6_Å_of_the_guest_xyz": "N 1.84 1.21 0.13; O -1.38 -0.28 -1.74; Si -1.44 0.31 1.76; N -1.61 1.64 0.44; N -2.26 -0.79 0.61; Si -2.42 0.44 -0.57; N 0.38 0.53 2.46; N 2.06 -1.29 -1.04; Si 1.63 1.60 1.90; Si 3.08 0.05 -0.37; Si 1.72 2.66 -0.81; O 0.33 2.83 -1.60; Si -1.55 -1.76 -2.50; Si 1.41 -1.90 -2.55; N -0.10 -2.70 -2.28"}, "hops": [{"top_eV": 4.69, "top_is": "the highest point of a pull or a band, as no saddle converged", "neighbours_at_the_top_Å": "N 2.03, N 2.06, N 2.20, N 2.38, Si 2.57, N 2.62", "next_site_eV": 1.71, "neighbours_there_Å": "N 1.97, N 2.03, N 2.04, N 2.26, N 2.36, Si 2.40", "guest_moves_Å": 1.0, "film's_largest_move_Å": 3.0, "lesser_sites_passed": 12}, {"top_eV": 4.72, "top_is": "the highest point of a pull or a band, as no saddle converged", "neighbours_at_the_top_Å": "N 1.88, N 2.10, N 2.12, N 2.38, Si 2.39, Si 2.62, O 2.88", "next_site_eV": 0.61, "neighbours_there_Å": "N 1.78, O 1.99, N 2.10, Si 2.41, Si 2.47", "guest_moves_Å": 2.4, "film's_largest_move_Å": 2.8, "lesser_sites_passed": 5}, {"top_eV": 5.17, "neighbours_at_the_top_Å": "N 2.21, O 2.24, Si 2.30, N 2.34, N 2.47, Si 2.52, N 2.55, N 2.65", "next_site_eV": 1.96, "neighbours_there_Å": "N 1.98, N 2.19, N 2.29, Si 2.30, N 2.44, O 2.78", "guest_moves_Å": 4.5, "film's_largest_move_Å": 1.7, "lesser_sites_passed": 17}, {"top_eV": 4.74, "neighbours_at_the_top_Å": "N 1.95, O 2.06, N 2.19, Si 2.24, N 2.46, N 2.58", "next_site_eV": 1.73, "neighbours_there_Å": "N 2.04, N 2.05, N 2.11, Si 2.36, Si 2.62", "guest_moves_Å": 2.2, "film's_largest_move_Å": 1.1, "lesser_sites_passed": 5}, {"top_eV": 4.66, "top_is": "the highest point of a pull or a band, as no saddle converged", "neighbours_at_the_top_Å": "N 1.91, N 1.95, O 2.04, Si 2.43, O 2.78, N 2.85", "next_site_eV": 1.58, "neighbours_there_Å": "N 1.94, N 2.03, N 2.14, Si 2.37, Si 2.54", "guest_moves_Å": 0.1, "film's_largest_move_Å": 0.7, "lesser_sites_passed": 5}, {"top_eV": 4.85, "neighbours_at_the_top_Å": "N 2.04, O 2.23, Si 2.34, O 2.34, Si 2.46, N 2.48, O 2.75, N 2.86", "next_site_eV": 3.27, "neighbours_there_Å": "N 2.02, O 2.03, O 2.19, O 2.20, Si 2.37, O 2.80", "guest_moves_Å": 6.0, "film's_largest_move_Å": 0.9, "lesser_sites_passed": 5}], "film's_bonds_changed_at_the_end": {"broken": {"Si–N": 3, "Si–O": 2, "Si–Si": 1}, "made": {"Si–N": 4, "Si–O": 2}}, "lasting_change_in_the_film_eV": -5.49}}}, "doubts": ["Some of these results are doubtful; see the notes after them."], "notes_on_the_results": {"doubts": ["The highest top in cell 1 is the highest point of a pull or a band, as no saddle converged, so it's rough.", "At the lowest site in cell 2, the guest binds to or undoes a flaw of the cell's own (Si with 5 bonds), which may hold some of the charge, and may be rarer in a real film.", "At the lowest site in cell 3, the guest binds to or undoes a flaw of the cell's own (N with 2 bonds), which may hold some of the charge, and may be rarer in a real film."]}, "run_times": ["further relaxations at one charge, in r²SCAN at the searches' cutoff, in our DFT code, 3 runs (111 atoms): 110 to 229 s each on one H100.", "a stretch of the search for hops, in r²SCAN at the searches' cutoff, in our DFT code, 9 runs (111 atoms): 670 to 3,946 s each on one H100.", "searches for saddles and their ends with a learned potential, and not DFT, 8 runs (111 atoms): 203 to 420 s each on one shared H100.", "saddles from proposed paths, in r²SCAN at the searches' cutoff, in our DFT code, 4 runs (111 atoms): 397 to 835 s each on one H100.", "bands that could complete a lower chain, in r²SCAN at the searches' cutoff, in our DFT code, 5 runs (111 atoms): 28 to 161 s each on one H100.", "single points in r²SCAN, with the search for lower states, in our DFT code, 12 runs (110 to 111 atoms): 42 to 727 s each on 8 vCPUs (AMD EPYC 9755, Intel Xeon 6975P-C).", "single points in r²SCAN, then r²SCAN+rVV10, then PBEsol, with the search for lower states, in our DFT code, 6 runs (111 atoms): 170 to 329 s each on 8 vCPUs (AMD EPYC 9755, Intel Xeon 6975P-C).", "single points in HSE06, then DD-PBE0, with the search for lower states, in our DFT code, 6 runs (111 atoms): 27 to 40 s each on one H100.", "relaxations of the film with the guest taken out, in r²SCAN at the searches' cutoff, in our DFT code, 4 runs (110 atoms): 116 to 175 s each on 4 vCPUs (AMD EPYC 9755)."]}